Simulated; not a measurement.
{"formula": "Rb2MgBrCl3", "space_group": "Immm", "property": "effective masses", "method": {"name": "r²SCAN+rVV10 without spin–orbit coupling or phonons, as the bare bands' conductivity masses, averaged over each edge's carriers at 300 K", "program": "The DFT code and BoltzTraP2 26.3.1", "known_error": "In our tests against HSE06 with spin–orbit coupling, r²SCAN's mean masses were 8% off for the electrons of 12 semiconductors and 13% off for the holes of nine, which were mostly too light."}, "notes": ["A carrier's mass is the harmonic mean over directions.", "The distance to the next band is the least at one k-point, among the states within 0.1 eV of the edge.", "Values are capped at 50 mₑ. A heavier mass is only rough, and the interpolation's noise can make it far too light.", "Coordinates of k are in the reciprocal axes of the conventional cell.", "The remaining notes are on the crystal's structure and ground state.", "The gap of a halide in r²SCAN+rVV10 is typically 25 to 35% too narrow, by our tests."], "structure": {"cell": {"a": 4.965, "b": 5.226, "c": 16.144}, "sites": [["Rb", "4i", 0, 0, 0.3546], ["Mg", "2a", 0, 0, 0], ["Br", "2d", 0.5, 0, 0.5], ["Cl", "2b", 0, 0.5, 0.5], ["Cl", "4i", 0, 0, 0.1553]], "relaxed_in": "r²SCAN+rVV10", "starting_structure": "a calculated one from the Alexandria database"}, "values": {"electron_mass_mₑ": 0.4, "electron_masses_by_direction_mₑ": {"along b": 0.38, "along a": 0.4, "along c": 0.44}, "electron_density_of_states_mass_mₑ": 0.4, "effective_density_of_conduction_states_at_300_K_per_cm3": 6.3e+18, "conduction_bottom_at": "Γ", "distance_to_the_next_conduction_band_eV": 0.86, "hole_mass_mₑ": 1.6, "hole_masses_by_direction_mₑ": {"along b": 0.96, "along a": 1.2, "along c": "over 50"}, "hole_density_of_states_mass_mₑ": 3.2, "effective_density_of_valence_states_at_300_K_per_cm3": 1.4e+20, "valence_top_at": "zone-boundary point k = (0.5, 0.5, 0)", "distance_to_the_next_valence_band_eV": 0.02}, "ground_state": {"method": "r²SCAN+rVV10", "program": "dft", "energy_above_hull_meV_per_atom": 40, "magnetic_order": "none"}, "notes_on_the_results": {"notes": ["Holes, whose edge lies at the zone-boundary point k = (0.5, 0.5, 0): 0.96 mₑ along b, 1.25 along a and 130 along c, with a harmonic mean of 1.62. Their density-of-states mass, with all bands and valleys, is 3.18 mₑ. At the edge's own wavevector, the next band lies 0.11 eV lower. Among the states within 0.1 eV of the edge, that vertical distance falls to about 0.02 eV."]}, "run_times": {"this_property": ["r²SCAN+rVV10 single point with band energies, 2 runs (7 atoms, 64 k-points): 12 s (bands at 39 k-points) and 15 s (bands at 50 k-points) on 4 vCPUs (Intel Xeon).", "r²SCAN+rVV10 single point with band energies, 4 runs (7 atoms, 64 k-points): from 9 s to 16 s (both of those: bands at 320 k-points) on 16 vCPUs (Intel Xeon), summing to 47 s.", "BoltzTraP2, band interpolation and Boltzmann transport (7 atoms, 4 bands, 554 irreducible k-points): 17 s on 4 vCPUs (AMD EPYC).", "Together these used 15 vCPU-minutes."]}}